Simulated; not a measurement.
{"material": "amorphous SiO₂/largely crystalline HfO₂ with an oxide layer of 50% Dy and 50% Ra, at 3.6×10¹⁴ cations/cm²", "family": "thinner and thicker dipole layers between amorphous silica and largely crystalline hafnia", "design": {"dopant": "Ra", "codopant": "Dy", "share": 50, "cations": 4}, "added_cations_1e14_per_cm2": {"Dy": 1.81, "Ra": 1.81}, "method": "Learned potentials made this structure. NEP89 quenched the two films, and PET-MAD relaxed them, and then, with every mass set to 25 u, melted the middle of the stack at 5000 K, held it at 3200 K for 4.5 ps, cooled it to 1400 K in 9 ps and then to 100 K, and relaxed it. r²SCAN in our DFT code at 500 eV (PAW, Γ point, dipole correction) then relaxed it for up to 12 steps, towards 0.12 eV/Å. Atoms tagged 0 stayed where the potentials put them, and those tagged 2 moved as one body. The undoped stacks' and crystalline oxides' values were calculated beforehand in our DFT code, with the same PAW files. A threshold shift is the vacuum step of a blank, which is the same stack with a layer of HfO₂, less this stack's. The learned potential is poor for open 4f shells, so it melted Y in place of Dy, and only the DFT relaxation tells the two apart. There Dy is trivalent, with its 4f electrons held in the core, so their levels are left out of the gap. The blank's layer has as many cations as this one. What HSE06 adds to the blank is taken from a blank with eight. No cell was tested for whether bonds still join the silica to the hafnia.", "check_against_measurements": "At this dose the method failed its check. With La, Al and Y, mean shifts from the blank were 0.165 V off, where predicting no shift gives 0.166, though the three came out in the measured order. From the stack with no layer, which wasn't the check's zero, they were 0.05 V off. The measured values were interpolated or scaled from other doses, and the other elements and quantities are unchecked at this one. Measured with Dy alone, in other stacks: about −0.25 V from a 1 nm cap, of which an unknown share reached the interface (Van Elshocht et al., Journal of Vacuum Science and Technology B 27, 209, 2009). No measured shift was compared for Ra.", "limits": "There is no silicon channel, gate metal or fixed charge, and the layer was put at the interface by hand. The potentials have no explicit long-range electrostatics. PET-MAD's energies favour large dipoles more than r²SCAN's do, so it probably exaggerates differences between layers. The slab's free faces can set its gap. The melt's height is fixed by an assumed volume for each oxide, which the added thickness mostly repeats.", "note": "This is one small glass. Its step scatters from glass to glass by 0.6 to 1.2 V, depending on the layer, so only the mean of many is a prediction. A state's shares are as our DFT code divides it among the atoms, and another division would give other shares.", "caution": "Some of these results are doubtful; see the notes after them.", "zero_of_the_shifts": "The blank only adds HfO₂ to HfO₂, which should shift nothing, yet its vacuum step lies 0.21 ± 0.05 V from that of the stack with no layer, for an unknown cause. So the zero of these shifts is unsure by about that much, and those from the blank were mostly more negative than the measured ones.", "threshold_shift_of_all_cells_V": {"mean": -0.518, "standard_error": 0.079, "cells": 128, "mean_from_the_stack_with_no_layer": -0.305}, "r2SCAN": {"vacuum_step_hafnia_less_silica_eV": -1.845, "slab_gap_eV": 4.216, "highest_filled_state_shares": {"Si": 0.0, "O": 0.96, "Hf": 0.03, "Dy": 0.0, "Ra": 0.0}, "lowest_empty_state_shares": {"Si": 0.0, "O": 0.41, "Hf": 0.58, "Dy": 0.0, "Ra": 0.01}, "threshold_shift_V": -0.114, "largest_force_left_eV_per_angstrom": 0.065, "dopants": {"Dy": {"effective_coordination_number": 4.07, "oxygen_bond_angstrom": 2.176, "share_of_its_oxygens_on_Si": 0.56, "share_of_its_oxygens_on_Hf": 0.44}, "Ra": {"effective_coordination_number": 7.16, "oxygen_bond_angstrom": 2.78, "share_of_its_oxygens_on_Si": 0.25, "share_of_its_oxygens_on_Hf": 0.81}}, "Si_O_Si_bridges": 43, "oxygens_on_one_Si": 10, "O_O_bonds": 0}, "structure_from_the_learned_potentials": {"cell_angstrom": [10.5, 10.5, 28.0], "elements": "Si Si Si O Si O Si O O O O Si Si Si Si O O Si O Si Si O O Si O Si O O Si O O Si O Si O Si Si O Si Si Si O O O O O O O O Si O O O O Si O O O O O O O O O O O O O O O O O O Hf Hf O O O O O O O O O Hf O O O O O O O O Hf O O O Hf O Hf O O Hf O Hf Hf Hf O O O Hf O O Hf Hf O O Hf O O Hf Hf O O O Hf Hf O O Hf Hf O Hf O O O O Hf Hf O O Hf O O Dy O Dy Ra O O Ra O O", "tags": "101111000111011101011101101001101000010001110000010101001001000001010111211112112111222122212111221211221122222222112222112121111211212112121221111111111", "positions_angstrom": [[3.94, 5.82, 11.062], [4.583, 10.281, 6.183], [5.966, 7.926, 11.114], [2.485, 8.976, 11.685], [1.776, 10.027, 10.599], [8.039, 3.666, 10.173], [7.96, 3.932, 8.569], [3.571, 0.845, 5.426], [2.392, 4.998, 7.688], [1.966, 1.668, 13.567], [5.989, 7.158, 9.665], [8.845, 7.233, 12.064], [2.43, 1.911, 5.942], [0.814, 0.583, 13.209], [4.399, 2.969, 10.535], [2.85, 0.47, 9.789], [4.439, 0.126, 7.786], [9.432, 4.373, 12.93], [9.932, 1.533, 7.442], [8.452, 2.267, 10.943], [5.972, 0.568, 11.96], [5.858, 0.401, 13.553], [4.771, 2.489, 8.964], [2.515, 8.626, 13.306], [4.943, 1.74, 11.462], [3.667, 1.329, 8.588], [3.224, 6.328, 9.721], [2.744, 3.464, 5.514], [8.448, 7.494, 6.74], [4.042, 6.807, 17.246], [7.238, 7.52, 12.023], [3.612, 7.319, 6.47], [9.169, 5.641, 11.953], [7.721, 10.218, 6.002], [0.664, 5.128, 5.822], [2.115, 6.365, 8.519], [6.062, 6.389, 8.209], [8.395, 4.558, 14.172], [2.249, 4.91, 6.063], [8.604, 1.15, 8.295], [9.87, 1.815, 5.838], [4.929, 4.508, 10.778], [0.832, 9.195, 9.546], [9.412, 7.895, 10.691], [9.361, 3.34, 5.5], [0.924, 1.578, 5.373], [7.606, 2.42, 8.11], [9.434, 7.773, 8.018], [8.337, 8.736, 5.7], [10.326, 7.898, 9.37], [4.711, 6.505, 7.349], [2.813, 3.038, 10.887], [7.852, 10.403, 7.614], [5.792, 9.569, 11.205], [9.651, 4.77, 6.244], [9.295, 4.494, 7.817], [0.716, 6.541, 9.275], [6.132, 10.405, 5.657], [3.072, 6.178, 5.414], [0.473, 4.319, 13.412], [4.128, 8.732, 5.884], [7.008, 7.414, 7.434], [8.808, 6.131, 5.91], [6.715, 4.896, 8.198], [2.352, 7.602, 7.48], [0.796, 0.42, 11.597], [8.712, 0.802, 5.258], [2.925, 5.406, 12.235], [2.51, 1.845, 7.569], [9.098, 1.222, 9.843], [4.735, 7.065, 11.793], [9.327, 2.925, 12.137], [8.677, 1.628, 22.668], [8.714, 3.344, 18.605], [6.021, 6.852, 18.103], [1.864, 7.316, 14.023], [0.286, 10.185, 16.509], [8.647, 3.379, 20.714], [1.107, 2.345, 16.175], [3.87, 3.114, 16.924], [0.993, 8.614, 22.742], [9.358, 6.685, 16.424], [7.158, 2.122, 18.635], [5.045, 5.098, 19.013], [4.802, 5.116, 21.198], [8.681, 8.62, 22.678], [8.644, 10.368, 20.722], [9.413, 7.868, 13.423], [5.922, 3.37, 20.902], [3.432, 1.621, 22.68], [8.65, 6.878, 20.712], [9.979, 1.678, 18.966], [0.677, 6.873, 20.912], [7.456, 10.339, 18.45], [2.266, 9.136, 18.31], [3.43, 3.554, 14.238], [3.433, 8.612, 22.668], [7.391, 6.87, 22.294], [2.185, 1.132, 18.475], [10.057, 5.124, 21.199], [9.134, 3.337, 16.653], [1.375, 9.707, 13.904], [7.386, 3.374, 22.294], [3.398, 6.85, 20.72], [9.465, 6.854, 18.418], [3.883, 10.483, 18.339], [10.057, 8.619, 21.211], [3.392, 10.373, 20.723], [3.393, 3.361, 20.714], [3.431, 5.107, 22.674], [10.058, 1.622, 21.206], [0.99, 1.622, 22.736], [0.988, 5.122, 22.732], [7.389, 10.372, 22.302], [2.908, 2.06, 15.504], [7.716, 5.423, 18.216], [0.67, 3.372, 20.916], [2.142, 10.368, 22.311], [6.242, 8.617, 22.726], [0.671, 10.369, 20.928], [5.48, 3.306, 18.108], [2.816, 7.304, 18.665], [6.236, 5.121, 22.723], [9.988, 4.961, 19.137], [8.678, 5.128, 22.665], [0.657, 10.398, 18.431], [2.17, 3.615, 12.702], [8.359, 0.354, 16.844], [1.08, 6.648, 18.043], [2.141, 6.864, 22.305], [9.816, 1.436, 15.917], [5.789, 10.209, 17.459], [4.801, 1.621, 21.204], [6.504, 6.692, 16.161], [6.239, 1.627, 22.727], [3.684, 0.326, 16.188], [4.679, 8.496, 19.102], [4.809, 8.616, 21.201], [7.896, 5.139, 16.006], [5.916, 10.371, 20.918], [6.406, 3.901, 16.47], [2.141, 3.368, 22.303], [5.923, 6.866, 20.903], [10.075, 8.736, 19.091], [5.352, 9.818, 15.225], [3.969, 8.769, 13.992], [0.114, 8.082, 15.096], [1.855, 3.775, 18.416], [7.522, 8.247, 18.425], [7.383, 1.279, 11.619], [4.275, 5.983, 14.648], [4.712, 1.638, 19.116], [9.952, 0.927, 14.017]]}, "structure_after_r2SCAN": {"cell_angstrom": [10.5, 10.5, 28.0], "elements": "Si Si Si O Si O Si O O O O Si Si Si Si O O Si O Si Si O O Si O Si O O Si O O Si O Si O Si Si O Si Si Si O O O O O O O O Si O O O O Si O O O O O O O O O O O O O O O O O O Hf Hf O O O O O O O O O Hf O O O O O O O O Hf O O O Hf O Hf O O Hf O Hf Hf Hf O O O Hf O O Hf Hf O O Hf O O Hf Hf O O O Hf Hf O O Hf Hf O Hf O O O O Hf Hf O O Hf O O Dy O Dy Ra O O Ra O O", "tags": "101111000111011101011101101001101000010001110000010101001001000001010111211112112111222122212111221211221122222222112222112121111211212112121221111111111", "positions_angstrom": [[3.97, 5.84, 11.01], [4.583, 10.281, 6.183], [6.008, 7.949, 11.087], [2.527, 8.911, 11.548], [1.816, 9.974, 10.491], [8.032, 3.676, 10.169], [7.96, 3.932, 8.569], [3.571, 0.845, 5.426], [2.392, 4.998, 7.688], [1.983, 1.663, 13.346], [6.019, 7.181, 9.644], [8.906, 7.299, 11.998], [2.43, 1.911, 5.942], [0.855, 0.546, 13.033], [4.423, 2.983, 10.517], [2.894, 0.46, 9.775], [4.439, 0.126, 7.786], [9.499, 4.447, 12.789], [9.932, 1.533, 7.442], [8.504, 2.292, 10.925], [6.031, 0.605, 11.945], [5.909, 0.432, 13.533], [4.771, 2.489, 8.964], [2.582, 8.596, 13.172], [4.986, 1.76, 11.441], [3.667, 1.329, 8.588], [3.261, 6.36, 9.676], [2.744, 3.464, 5.514], [8.448, 7.494, 6.74], [4.196, 6.93, 16.945], [7.29, 7.532, 11.976], [3.612, 7.319, 6.47], [9.28, 5.722, 11.812], [7.721, 10.218, 6.002], [0.664, 5.128, 5.822], [2.115, 6.365, 8.519], [6.062, 6.389, 8.209], [8.354, 4.587, 13.93], [2.249, 4.91, 6.063], [8.604, 1.15, 8.295], [9.87, 1.815, 5.838], [4.957, 4.524, 10.75], [0.909, 9.169, 9.397], [9.466, 8.02, 10.656], [9.361, 3.34, 5.5], [0.924, 1.578, 5.373], [7.606, 2.42, 8.11], [9.434, 7.773, 8.018], [8.337, 8.736, 5.7], [10.361, 7.91, 9.33], [4.711, 6.505, 7.349], [2.833, 3.052, 10.806], [7.852, 10.403, 7.614], [5.873, 9.602, 11.182], [9.651, 4.77, 6.244], [9.295, 4.494, 7.817], [0.717, 6.525, 9.282], [6.132, 10.405, 5.657], [3.072, 6.178, 5.414], [0.49, 4.415, 13.4], [4.128, 8.732, 5.884], [7.008, 7.414, 7.434], [8.808, 6.131, 5.91], [6.715, 4.896, 8.198], [2.352, 7.602, 7.48], [0.785, 0.334, 11.44], [8.712, 0.802, 5.258], [2.918, 5.433, 12.143], [2.51, 1.845, 7.569], [9.091, 1.214, 9.836], [4.784, 7.068, 11.75], [9.5, 2.984, 12.006], [8.782, 1.641, 22.404], [8.787, 3.366, 18.346], [6.138, 6.892, 17.845], [1.925, 7.312, 13.911], [0.392, 10.189, 16.287], [8.752, 3.392, 20.45], [1.208, 2.294, 15.926], [3.943, 3.053, 16.678], [1.098, 8.627, 22.478], [9.463, 6.65, 16.215], [7.239, 2.148, 18.362], [5.08, 5.128, 18.741], [4.906, 5.129, 20.934], [8.786, 8.633, 22.414], [8.749, 10.38, 20.458], [9.452, 7.917, 13.367], [6.026, 3.382, 20.638], [3.536, 1.633, 22.416], [8.755, 6.891, 20.448], [10.079, 1.71, 18.708], [0.782, 6.885, 20.649], [7.555, 10.362, 18.235], [2.363, 9.127, 18.136], [3.463, 3.524, 14.036], [3.538, 8.624, 22.404], [7.496, 6.882, 22.03], [2.288, 1.124, 18.218], [10.162, 5.137, 20.935], [9.204, 3.354, 16.397], [1.47, 9.71, 13.751], [7.491, 3.387, 22.03], [3.503, 6.862, 20.456], [9.569, 6.854, 18.19], [3.972, 10.486, 18.088], [10.162, 8.632, 20.947], [3.497, 10.386, 20.459], [3.498, 3.373, 20.45], [3.536, 5.12, 22.41], [10.163, 1.634, 20.942], [1.095, 1.635, 22.472], [1.093, 5.135, 22.468], [7.494, 10.384, 22.038], [3.008, 1.983, 15.256], [7.807, 5.445, 17.988], [0.774, 3.384, 20.652], [2.247, 10.38, 22.048], [6.347, 8.63, 22.462], [0.776, 10.382, 20.664], [5.519, 3.321, 17.848], [2.952, 7.297, 18.386], [6.341, 5.133, 22.46], [10.088, 4.976, 18.884], [8.783, 5.141, 22.401], [0.762, 10.405, 18.198], [2.14, 3.656, 12.593], [8.482, 0.354, 16.652], [1.217, 6.665, 17.755], [2.246, 6.876, 22.041], [9.9, 1.454, 15.695], [5.905, 10.197, 17.25], [4.906, 1.634, 20.94], [6.657, 6.785, 15.913], [6.344, 1.64, 22.463], [3.79, 0.25, 15.966], [4.799, 8.502, 18.863], [4.914, 8.628, 20.938], [7.983, 5.183, 15.776], [6.021, 10.383, 20.654], [6.45, 3.986, 16.25], [2.246, 3.38, 22.039], [6.028, 6.879, 20.639], [10.186, 8.732, 18.843], [5.467, 9.653, 15.079], [4.047, 8.744, 13.812], [0.235, 8.098, 14.994], [1.87, 3.756, 18.129], [7.641, 8.26, 18.197], [7.44, 1.36, 11.674], [4.431, 5.912, 14.466], [4.821, 1.624, 18.87], [9.986, 0.894, 13.82]]}, "notes_on_the_results": {"known_limit": "Where our DFT code holds a lanthanide's 4f shell in the core, it uses pslibrary's PAW files with an added f projector. That projector was set by agreement with VASP, so a repeat in VASP isn't wholly independent. "}, "run_times": ["melt and quench of 2 cells with the learned potential PET-MAD, 64 runs (153 atoms): 2,595 to 5,361 s each on 4 vCPUs (AMD EPYC, Intel Xeon).", "r²SCAN relaxation in our DFT code, 128 runs (153 atoms): 208 to 2,687 s each on 16 vCPUs (AMD EPYC, Intel Xeon).", "HSE06 single point in our DFT code, 4 runs (153 atoms): 413 to 945 s each on 16 vCPUs (AMD EPYC, Intel Xeon)."]}